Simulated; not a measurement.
{"formula": "CaPd2Bi", "space_group": "Fm-3m", "property": "orbital make-up of the electronic states", "method": {"name": "r²SCAN, with Löwdin's projections of the states", "program": "our DFT code", "known_error": "In our tests on 61 crystals, our DFT code and VASP agreed within 0.05 eV on a centre and 1 point on a share nine times in ten, but another choice of orbitals often changes a share by 10 to 60% of itself, and typically moves a centre by 0.1 eV, or by 0.3 for an early metal's d and 0.7 for a metal's p."}, "notes": ["Our DFT code projects the states on free atoms' orbitals, made orthogonal by Löwdin's method, and our own script averages over energy, so counts and shares are approximate.", "A shell's centre is the mean energy of the middle 80% of its filled states, over all its element's atoms, and its marks are the means around their 10% and 90% points. Its count includes its share of the bonds, so a formally empty shell has one too.", "Energies are from the Fermi level, and states are counted down to −12 eV, or −17 for Bi 6s and Bi 6p. A shell may have gaps between its marks, so its centre is a mean and needn't be a level. Weight in a distant band can pull a mark far out, and the centre too.", "Densities of states are of both spins, and are converged to about 5%, except beside narrow peaks and in dips. Those at the Fermi level are averaged over about 0.1 eV, so beside a steep edge they take in its tail.", "The rest of the states lies in shells that aren't named, such as most elements' outer s, or in no orbital, as between the atoms. Most metals' empty p shells aren't projected on, so their neighbours' counts and shares take in part of that weight.", "The empty d shell of Ca is projected on for the shares, and not for the counts.", "The d shell of Ca is wide enough to take in part of the neighbours' states, so its weight at the Fermi level can be too high.", "These states are calculated without spin–orbit coupling, which would split Bi 6p."], "structure": {"cell": {"a": 6.879}, "sites": [["Ca", "4a", 0, 0, 0], ["Pd", "8c", 0.25, 0.25, 0.25], ["Bi", "4b", 0.5, 0.5, 0.5]], "relaxed_in": "r²SCAN", "starting_structure": "a calculated one from the Open Quantum Materials Database"}, "values": {"filled_shells": {"Pd 4d": {"electrons_per_atom": 9.6, "centre_eV": -2.67, "lower_mark_eV": -4.0, "upper_mark_eV": -1.5}, "Bi 6s": {"electrons_per_atom": 1.8, "centre_eV": -11.22, "lower_mark_eV": -11.7, "upper_mark_eV": -5.3}, "Bi 6p": {"electrons_per_atom": 3.7, "centre_eV": -3.25, "lower_mark_eV": -5.0, "upper_mark_eV": -0.5}}, "states_at_the_fermi_level_per_eV_per_atom": 0.42, "mean_states_per_eV_per_atom_in_ranges_from_the_fermi_level": {"−1.5 to 0 eV": 0.56, "−0.3 to 0 eV": 0.45, "0 to 0.3 eV": 0.4, "0 to 1.5 eV": 0.26}, "shares_at_the_fermi_level_percent": {"Bi 6p": 36, "Pd 4d": 34, "Ca 3d": 14, "Bi 6s": 2, "the rest": 13}, "states_at_the_fermi_level_per_eV_per_atom_of_its_element": {"Ca 3d": 0.24, "Pd 4d": 0.28, "Bi 6s": 0.042, "Bi 6p": 0.61}}, "ground_state": {"method": "r²SCAN", "program": "our DFT code", "energy_above_hull_meV_per_atom": 43, "magnetic_order": "none"}, "notes_on_the_results": {"notes": ["Within 1.5 eV of the Fermi level the density of states, per eV and atom and averaged over about 0.1 eV, is highest (1.09) at −1.00 eV. It stays above half of that from −1.13 to −0.43 eV. Within 1.5 eV of the Fermi level it is lowest (0.14) at +0.75 eV.", "The remaining notes are on the crystal's structure and ground state.", "Another structure of this formula, one from Alexandria in space group Pmmn, lies 22 meV per atom below the crystal."]}, "run_times": {"this_property": ["Our DFT code, r²SCAN single point with density of states, 2 runs (4 atoms, 9×9×9 k-mesh, 17×17×17 k-mesh for the density of states): 12 to 13 s each on 4 vCPUs (AMD EPYC).", "Of these, the runs added for the analysis of the shells (methods run: r²SCAN) used 48 vCPU-seconds.", "Of these, the runs added for the analysis of the Fermi level (methods run: r²SCAN) used 52 vCPU-seconds.", "A calculation may also rest on runs that weren't added for it."]}}